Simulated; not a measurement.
{"formula": "Mg7Al3", "space_group": "C2/m", "property": "orbital make-up of the electronic states", "method": {"name": "r²SCAN, with Löwdin's projections of the states", "program": "our DFT code", "known_error": "In our tests on 61 crystals, our DFT code and VASP agreed within 0.05 eV on a centre and 1 point on a share nine times in ten, but another choice of orbitals often changes a share by 10 to 60% of itself, and typically moves a centre by 0.1 eV, or by 0.3 for an early metal's d and 0.7 for a metal's p."}, "notes": ["Our DFT code projects the states on free atoms' orbitals, made orthogonal by Löwdin's method, and our own script averages over energy, so counts and shares are approximate.", "A shell's centre is the mean energy of the middle 80% of its filled states, over all its element's atoms, and its marks are the means around their 10% and 90% points. Its count includes its share of the bonds, so a formally empty shell has one too.", "Energies are from the Fermi level, and states are counted down to −17 eV. A shell may have gaps between its marks, so its centre is a mean and needn't be a level. Weight in a distant band can pull a mark far out, and the centre too.", "Densities of states are of both spins, and are converged to about 5%, except beside narrow peaks and in dips. Those at the Fermi level are averaged over about 0.1 eV, so beside a steep edge they take in its tail."], "caution": "Some of these results are doubtful; see the notes after them.", "values": {"filled_shells": {"Al 3p": {"electrons_per_atom": 3.3, "centre_eV": -2.72, "lower_mark_eV": -5.7, "upper_mark_eV": -0.6}}, "states_at_the_fermi_level_per_eV_per_atom": 0.36, "mean_states_per_eV_per_atom_in_ranges_from_the_fermi_level": {"−1.5 to 0 eV": 0.37, "−0.3 to 0 eV": 0.37, "0 to 0.3 eV": 0.37, "0 to 1.5 eV": 0.4}, "shares_at_the_fermi_level_percent": {"Al 3p": 42, "the rest": 58}, "states_at_the_fermi_level_per_eV_per_atom_of_its_element": {"Al 3p": 0.51}}, "structure": {"cell": {"a": 15.606, "b": 4.308, "c": 6.16, "beta": 101.63}, "sites": [["Mg", "2a", 0, 0, 0], ["Mg", "4i", 0.2003, 0, 0.6039], ["Mg", "4i", 0.3977, 0, 0.1968], ["Mg", "4i", 0.4018, 0, 0.6996], ["Al", "2c", 0, 0, 0.5], ["Al", "4i", 0.2046, 0, 0.0967]], "relaxed_in": "r²SCAN", "starting_structure": "a calculated one from the Alexandria database"}, "ground_state": {"method": "r²SCAN", "program": "our DFT code", "energy_above_hull_meV_per_atom": 30, "magnetic_order": "none"}, "notes_on_the_results": {"notes": ["Within 1.5 eV of the Fermi level the density of states, per eV and atom and averaged over about 0.1 eV, is highest (0.42) at +0.65 eV. Within 1.5 eV of the Fermi level it is lowest (0.35) at −0.45 eV.", "The rest of the states lies in shells that aren't named, such as most elements' outer s, or in no orbital, as between the atoms. At the Fermi level it is so large that the named shells are a poor description. Most metals' empty p shells aren't projected on, so their neighbours' counts and shares take in part of that weight."]}, "run_times": {"this_property": ["Our DFT code, r²SCAN single point with density of states (10 atoms, 486 k-points, 2,816-point k-mesh for the density of states): 34 s on 16 vCPUs (AMD EPYC)."]}}